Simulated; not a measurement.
{"material": "amorphous SiO₂/largely crystalline HfO₂ with an oxide layer of 50% Sr and 50% V", "family": "dipole layers between amorphous silica and largely crystalline hafnia", "design": {"dopant": "V", "codopant": "Sr", "share": 50}, "added_cations_1e14_per_cm2": {"Sr": 3.63, "V": 3.63}, "method": "Learned potentials made this structure. NEP89 quenched the two films, and PET-MAD relaxed them, and then, with every mass set to 25 u, melted the middle of the stack at 5000 K, held it at 3200 K for 4.5 ps, cooled it to 1400 K in 9 ps and then to 100 K, and relaxed it. r²SCAN at 500 eV (PAW, Γ point, dipole correction) then relaxed it for up to 12 steps, towards 0.12 eV/Å. Atoms tagged 0 stayed where the potentials put them, and those tagged 2 moved as one body. The undoped stacks' and crystalline oxides' values were calculated beforehand in the DFT code, with the same PAW files. A threshold shift is the vacuum step of a blank, which is the same stack with a layer of HfO₂, less this stack's.", "check_against_measurements": "This method missed its check: for six elements, differences between mean shifts were 0.32 V off, where 0.25 was allowed and predicting no change gives 0.44. That supports a large change's direction, and not its size. The other quantities are unchecked. Measured with Sr alone, in other stacks: the most negative of five caps of unknown dose (Kirsch et al., Applied Physics Letters, 2008), whose shifts were 0.25 to 0.6 V in size (Sivasubramani et al., VLSI Symposium 2007). No measured shift was compared for V.", "limits": "There is no silicon channel, gate metal or fixed charge, and the layer was put at the interface by hand. The potentials have no explicit long-range electrostatics. PET-MAD's energies favour large dipoles more than r²SCAN's do, so it probably exaggerates differences between layers. The slab's free faces can set its gap. The melt's height is fixed by an assumed volume for each oxide, which the added thickness mostly repeats.", "note": "This is one small glass. Its step scatters from glass to glass by 0.6 to 1.2 V, depending on the layer, so only the mean of many is a prediction. A state's shares are as the DFT code divides it among the atoms, and another division would give other shares.", "zero_of_the_shifts": "The blank only adds HfO₂ to HfO₂, which should shift nothing, yet its vacuum step lies 0.26 ± 0.05 V from that of the stack with no layer, for an unknown cause. So the zero of these shifts is unsure by about that much, and those from the blank were mostly more negative than the measured ones.", "threshold_shift_of_all_cells_V": {"mean": -0.648, "standard_error": 0.08, "cells": 126, "mean_from_the_stack_with_no_layer": -0.387}, "r2SCAN": {"vacuum_step_hafnia_less_silica_eV": -0.964, "slab_gap_eV": 2.167, "highest_filled_state_shares": {"Si": 0.0, "O": 0.95, "Hf": 0.04, "V": 0.0, "Sr": 0.0}, "lowest_empty_state_shares": {"Si": 0.0, "O": 0.23, "Hf": 0.03, "V": 0.74, "Sr": 0.0}, "threshold_shift_V": 0.343, "largest_force_left_eV_per_angstrom": 0.08, "dopants": {"Sr": {"effective_coordination_number": 4.78, "oxygen_bond_angstrom": 2.515, "share_of_its_oxygens_on_Si": 0.6, "share_of_its_oxygens_on_Hf": 0.4}, "V": {"effective_coordination_number": 4.01, "oxygen_bond_angstrom": 1.722, "share_of_its_oxygens_on_Si": 0.24, "share_of_its_oxygens_on_Hf": 0.59}}, "Si_O_Si_bridges": 42, "oxygens_on_one_Si": 12, "O_O_bonds": 0}, "structure_from_the_learned_potentials": {"cell_angstrom": [10.5, 10.5, 30.0], "elements": "Si O O Si Si O O O O Si O O O Si O Si O Si O O O O Si O Si Si Si Si O O Si O O O Si Si Si Si O O O O Si O O O Si O O O O O O O O Si O O O O O O O O O Si O Si O Si O Si O O O Hf O O Hf O Hf Hf Hf O O Hf Hf O Hf O O O Hf O Hf O O O O O Hf Hf O O Hf O Hf O O O O O O Hf Hf O O Hf O O O O O Hf O Hf O O O Hf O Hf O O O Hf Hf O O Hf O O O O O O O V Sr O Sr O O O O O O Sr O O V V Sr O O V", "tags": "0111101011101010110111000111001100110100100001010011111111011110001000012122112121212112222112111121222122111121111221221211222222122112121121211111111111111111111111", "positions_angstrom": [[6.169, 8.598, 8.667], [0.454, 10.481, 11.682], [9.968, 3.15, 9.926], [9.555, 10.057, 11.033], [7.758, 5.977, 11.908], [3.147, 6.063, 6.908], [3.636, 5.9, 10.748], [7.966, 6.501, 6.164], [5.404, 7.933, 9.948], [5.959, 9.446, 15.723], [8.948, 2.24, 13.946], [3.481, 0.656, 8.327], [8.27, 7.162, 10.928], [1.668, 5.991, 7.598], [7.967, 6.24, 13.468], [1.436, 3.488, 6.299], [2.465, 9.57, 13.174], [1.735, 0.361, 12.53], [7.749, 8.847, 8.858], [0.553, 3.046, 15.281], [5.064, 1.382, 10.36], [1.808, 7.495, 11.664], [9.06, 3.06, 6.644], [9.16, 4.525, 7.289], [2.323, 1.757, 8.515], [10.174, 4.104, 11.221], [4.416, 3.717, 13.77], [2.03, 6.254, 10.626], [2.502, 4.258, 5.286], [5.231, 5.897, 5.508], [8.811, 7.849, 9.581], [8.658, 4.665, 11.491], [0.892, 1.212, 9.037], [1.892, 6.64, 9.078], [4.929, 6.859, 11.093], [0.034, 2.43, 13.862], [6.396, 6.218, 6.652], [2.831, 8.054, 12.798], [6.425, 4.864, 7.589], [9.197, 1.808, 7.678], [5.341, 10.2, 17.021], [5.918, 7.503, 7.507], [6.14, 3.351, 7.012], [2.119, 2.193, 6.963], [5.834, 2.175, 8.081], [2.952, 2.789, 9.664], [3.899, 4.96, 5.935], [4.368, 7.846, 12.283], [10.445, 3.09, 5.704], [4.702, 3.563, 6.263], [2.667, 7.225, 14.186], [2.838, 1.021, 11.575], [0.837, 5.205, 10.907], [0.264, 3.379, 12.532], [6.159, 5.875, 11.494], [3.742, 2.198, 10.987], [4.104, 3.232, 12.189], [8.974, 0.759, 10.082], [7.493, 2.953, 6.129], [3.107, 3.433, 14.768], [4.681, 5.335, 13.916], [9.996, 8.817, 10.062], [1.291, 1.373, 13.675], [9.209, 6.753, 8.496], [0.376, 6.528, 6.677], [5.028, 0.92, 8.746], [8.422, 9.829, 12.109], [9.854, 1.72, 9.16], [5.696, 10.062, 8.246], [9.309, 6.097, 7.047], [1.32, 4.409, 7.658], [1.83, 3.948, 15.732], [7.337, 10.12, 22.897], [0.955, 6.167, 18.599], [2.084, 2.384, 24.662], [5.588, 3.756, 23.187], [3.71, 6.101, 16.396], [6.65, 6.01, 16.55], [3.839, 6.339, 24.29], [2.088, 8.709, 21.064], [2.087, 3.754, 23.189], [5.421, 9.966, 19.178], [9.086, 9.006, 23.19], [3.74, 0.795, 18.891], [5.59, 5.194, 24.713], [7.407, 1.866, 20.588], [0.395, 7.221, 20.526], [7.336, 7.594, 22.705], [0.339, 6.341, 24.29], [0.334, 7.593, 22.705], [9.087, 7.635, 24.663], [5.491, 6.128, 21.119], [2.05, 10.033, 19.327], [5.589, 10.444, 24.712], [2.231, 4.602, 19.186], [5.521, 0.949, 20.709], [9.128, 6.116, 20.418], [9.036, 3.424, 21.066], [2.084, 7.634, 24.665], [0.397, 8.708, 19.192], [2.086, 9.005, 23.191], [7.339, 6.341, 24.289], [3.832, 7.593, 22.706], [8.802, 7.134, 17.898], [0.337, 1.091, 24.287], [0.337, 10.118, 22.899], [0.367, 2.169, 20.622], [4.119, 3.55, 19.219], [7.354, 0.13, 19.256], [10.412, 7.968, 15.907], [0.333, 2.342, 22.703], [9.257, 4.723, 17.13], [2.168, 3.471, 20.972], [8.908, 4.396, 19.134], [7.314, 7.231, 20.612], [9.087, 10.444, 24.713], [3.831, 2.342, 22.704], [0.029, 6.235, 16.883], [0.339, 4.87, 22.9], [2.088, 10.443, 24.714], [2.136, 0.938, 20.861], [5.584, 2.386, 24.658], [2.098, 6.141, 20.763], [3.764, 7.418, 20.615], [2.09, 5.193, 24.714], [3.838, 1.092, 24.288], [9.084, 2.386, 24.659], [3.838, 4.869, 22.899], [5.585, 7.635, 24.661], [9.088, 3.756, 23.187], [7.666, 2.884, 18.927], [7.338, 1.092, 24.286], [3.836, 10.118, 22.9], [9.171, 0.909, 20.916], [0.387, 0.81, 19.12], [5.587, 9.006, 23.189], [3.836, 2.054, 20.59], [7.333, 2.345, 22.702], [5.697, 3.541, 21.049], [9.292, 10.05, 19.378], [9.088, 5.194, 24.713], [8.886, 8.618, 20.909], [7.338, 4.871, 22.897], [5.593, 8.708, 21.021], [5.725, 2.94, 14.248], [0.337, 3.662, 19.239], [6.454, 8.005, 18.834], [5.38, 4.886, 19.851], [7.039, 1.272, 12.804], [1.734, 10.122, 17.115], [7.738, 4.224, 15.083], [6.921, 5.416, 19.245], [2.285, 3.638, 17.26], [6.431, 10.252, 14.459], [7.318, 8.619, 16.224], [4.998, 8.188, 15.254], [9.349, 10.086, 17.348], [3.443, 1.323, 16.514], [10.301, 10.324, 14.939], [3.708, 8.738, 19.103], [4.139, 6.681, 14.994], [7.226, 7.307, 17.373], [8.636, 8.572, 14.066], [1.258, 5.436, 15.577], [4.055, 5.903, 19.172], [0.172, 9.667, 16.371]]}, "structure_after_r2SCAN": {"cell_angstrom": [10.5, 10.5, 30.0], "elements": "Si O O Si Si O O O O Si O O O Si O Si O Si O O O O Si O Si Si Si Si O O Si O O O Si Si Si Si O O O O Si O O O Si O O O O O O O O Si O O O O O O O O O Si O Si O Si O Si O O O Hf O O Hf O Hf Hf Hf O O Hf Hf O Hf O O O Hf O Hf O O O O O Hf Hf O O Hf O Hf O O O O O O Hf Hf O O Hf O O O O O Hf O Hf O O O Hf O Hf O O O Hf Hf O O Hf O O O O O O O V Sr O Sr O O O O O O Sr O O V V Sr O O V", "tags": "0111101011101010110111000111001100110100100001010011111111011110001000012122112121212112222112111121222122111121111221221211222222122112121121211111111111111111111111", "positions_angstrom": [[6.169, 8.598, 8.667], [0.56, 10.341, 11.625], [9.981, 3.179, 9.84], [9.62, 10.012, 11.022], [7.782, 5.92, 11.86], [3.147, 6.063, 6.908], [3.676, 5.861, 10.691], [7.966, 6.501, 6.164], [5.424, 7.938, 9.961], [5.97, 9.173, 15.682], [8.931, 2.007, 13.772], [3.481, 0.656, 8.327], [8.306, 7.156, 10.942], [1.668, 5.991, 7.598], [7.948, 6.1, 13.434], [1.436, 3.488, 6.299], [2.57, 9.486, 13.195], [1.802, 0.239, 12.512], [7.749, 8.847, 8.858], [0.441, 2.92, 15.16], [5.081, 1.36, 10.355], [1.867, 7.457, 11.645], [9.06, 3.06, 6.644], [9.16, 4.525, 7.289], [2.323, 1.757, 8.515], [10.212, 4.069, 11.167], [4.394, 3.535, 13.755], [2.072, 6.218, 10.61], [2.502, 4.258, 5.286], [5.231, 5.897, 5.508], [8.813, 7.847, 9.578], [8.712, 4.648, 11.425], [0.892, 1.212, 9.037], [1.892, 6.64, 9.078], [4.963, 6.811, 11.063], [0.002, 2.274, 13.736], [6.396, 6.218, 6.652], [2.882, 7.953, 12.812], [6.425, 4.864, 7.589], [9.197, 1.808, 7.678], [5.304, 9.85, 16.99], [5.918, 7.503, 7.507], [6.14, 3.351, 7.012], [2.119, 2.193, 6.963], [5.834, 2.175, 8.081], [2.948, 2.767, 9.675], [3.899, 4.96, 5.935], [4.421, 7.736, 12.305], [10.445, 3.09, 5.704], [4.702, 3.563, 6.263], [2.647, 7.068, 14.154], [2.902, 0.928, 11.573], [0.909, 5.146, 10.916], [0.259, 3.254, 12.44], [6.197, 5.82, 11.412], [3.742, 2.145, 10.976], [4.079, 3.188, 12.156], [9.028, 0.764, 10.135], [7.493, 2.953, 6.129], [3.068, 3.23, 14.704], [4.684, 5.142, 13.919], [10.018, 8.808, 9.995], [1.284, 1.249, 13.624], [9.209, 6.753, 8.496], [0.376, 6.528, 6.677], [5.028, 0.92, 8.746], [8.494, 9.735, 12.092], [9.854, 1.72, 9.16], [5.696, 10.062, 8.246], [9.309, 6.097, 7.047], [1.32, 4.409, 7.658], [1.784, 3.691, 15.668], [7.256, 9.487, 22.8], [0.842, 5.616, 18.578], [2.002, 1.751, 24.566], [5.507, 3.122, 23.09], [3.703, 5.905, 16.392], [6.661, 5.67, 16.416], [3.758, 5.706, 24.193], [1.994, 8.1, 20.962], [2.006, 3.121, 23.093], [5.337, 9.425, 19.112], [9.006, 8.373, 23.093], [3.652, 0.246, 18.83], [5.509, 4.561, 24.617], [7.362, 1.254, 20.488], [0.312, 6.655, 20.428], [7.255, 6.961, 22.609], [0.258, 5.708, 24.193], [0.253, 6.96, 22.609], [9.006, 7.002, 24.566], [5.425, 5.537, 21.037], [1.992, 9.467, 19.247], [5.508, 9.811, 24.616], [2.139, 4.056, 19.144], [5.456, 0.37, 20.622], [9.033, 5.507, 20.319], [8.962, 2.807, 20.972], [2.003, 7.001, 24.568], [0.345, 8.134, 19.054], [2.005, 8.372, 23.094], [7.258, 5.707, 24.192], [3.751, 6.96, 22.61], [8.732, 6.837, 17.916], [0.256, 0.458, 24.191], [0.256, 9.485, 22.803], [0.292, 1.567, 20.529], [4.031, 2.974, 19.108], [7.292, -0.488, 19.174], [10.329, 7.592, 15.831], [0.252, 1.709, 22.607], [9.163, 4.37, 17.076], [2.09, 2.873, 20.884], [8.853, 3.806, 19.037], [7.248, 6.642, 20.51], [9.006, 9.811, 24.616], [3.75, 1.709, 22.607], [-0.075, 5.89, 16.885], [0.258, 4.237, 22.803], [2.007, 9.81, 24.617], [2.065, 0.341, 20.799], [5.504, 1.752, 24.562], [2.014, 5.55, 20.706], [3.692, 6.834, 20.518], [2.009, 4.559, 24.618], [3.757, 0.458, 24.191], [9.003, 1.752, 24.562], [3.756, 4.236, 22.803], [5.504, 7.002, 24.564], [9.006, 3.123, 23.091], [7.631, 2.28, 18.83], [7.257, 0.459, 24.189], [3.756, 9.485, 22.803], [9.119, 0.281, 20.803], [0.338, 0.237, 19.032], [5.506, 8.373, 23.092], [3.76, 1.482, 20.504], [7.252, 1.712, 22.606], [5.599, 2.944, 20.944], [9.235, 9.464, 19.229], [9.007, 4.561, 24.616], [8.834, 8.005, 20.799], [7.257, 4.238, 22.801], [5.514, 8.111, 20.935], [5.686, 2.708, 14.188], [0.266, 3.068, 19.14], [6.314, 7.424, 18.741], [5.296, 4.303, 19.773], [6.972, 1.034, 12.727], [1.755, 9.643, 17.044], [7.742, 3.964, 14.951], [6.82, 4.801, 19.137], [2.212, 3.235, 17.163], [6.462, 10.031, 14.457], [7.302, 8.32, 16.187], [5.022, 7.934, 15.165], [9.355, 9.729, 17.209], [3.391, 0.979, 16.53], [10.459, 9.97, 14.831], [3.646, 8.179, 19.024], [4.098, 6.465, 14.976], [7.181, 6.958, 17.277], [8.617, 8.396, 14.02], [1.275, 5.208, 15.63], [3.965, 5.328, 19.095], [0.197, 9.27, 16.273]]}, "run_times": ["melt and quench of 2 cells with the learned potential PET-MAD, 64 runs (166 atoms): 2,007 to 5,670 s each on 4 vCPUs (AMD EPYC, Intel Xeon).", "r²SCAN relaxation, 128 runs (166 atoms): 115 to 1,144 s each on 16 vCPUs (AMD EPYC, Intel Xeon).", "HSE06 single point, 4 runs (166 atoms): 723 to 1,045 s each on 16 vCPUs (AMD EPYC, Intel Xeon)."]}